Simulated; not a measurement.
{"formula": "C34H20CaO8", "space_group": "P-1", "property": "refractive index and optical absorption", "method": {"name": "r²SCAN+rVV10 by independent particles, moved to HSE06's gap, without excitons, local fields, phonons or spin–orbit coupling", "program": "dft", "known_error": "In our tests on 54 crystals with direct gaps over 1.2 eV, it missed the refractive index measured below the gap by 3% on average, while Abbe numbers were about a quarter too high, and absorption near the edge was often only half the measured."}, "notes": ["Local fields, which are strong in a molecule or a molecular ion, would lower the index most along its bonds, and can halve the birefringence, though they hardly changed a carbonate's.", "The onsets share the error of HSE06's gap. In our tests on 150 semiconductors to which it gave 1 to 4 eV, HSE06 missed the measured gap by 0.3 eV on average, and was up to about 1 eV too narrow in ionic ones.", "Coordinates of k are in the reciprocal axes of the conventional cell.", "The remaining notes are on the crystal's structure and ground state.", "The gap in r²SCAN+rVV10 is typically 20 to 30% too narrow, by our tests."], "caution": "Some of these results are doubtful; see the notes after them.", "values": {"refractive_index_at_long_wavelengths": 1.71, "electronic_permittivity": 2.93, "refractive_index_at_589_nm": 1.79, "refractive_index_at_589_nm_by_polarisation": {"at 41° from a": 1.54, "at 38° from b": 1.83, "at 20° from c": 1.98}, "birefringence_at_long_wavelengths": 0.345, "birefringence_at_589_nm": 0.432, "abbe_number": 11, "onset_of_direct_absorption_at_1_per_μm_eV": 3.46, "onset_above_band_gap_eV": 0.11, "onset_of_direct_absorption_at_10_per_μm_eV": 3.46, "direct_absorption_at_589_nm_per_μm": 0, "efficiency_of_an_ideal_solar_cell_0.5_μm_thick_by_direct_absorption_percent": 0.7}, "structure": {"cell": {"a": 4.983, "b": 10.962, "c": 15.073, "alpha": 83.25, "beta": 84.5, "gamma": 83.46}, "sites": [["Ca", "1a", 0, 0, 0], ["H", "2i", 0.0302, 0.2736, 0.5174], ["H", "2i", 0.0325, 0.1142, 0.2531], ["H", "2i", 0.0272, 0.3116, 0.8834], ["H", "2i", 0.1261, 0.5634, 0.2536], ["H", "2i", 0.1582, 0.2228, 0.3757], ["H", "2i", 0.3084, 0.8634, 0.2718], ["H", "2i", 0.355, 0.3846, 0.2131], ["H", "2i", 0.3856, 0.1885, 0.055], ["H", "2i", 0.4744, 0.4925, 0.3367], ["H", "2i", 0.4749, 0.7458, 0.4112], ["C", "2i", 0.021, 0.7425, 0.6586], ["C", "2i", 0.022, 0.3735, 0.5084], ["C", "2i", 0.0509, 0.3698, 0.742], ["C", "2i", 0.089, 0.8034, 0.7274], ["C", "2i", 0.0824, 0.5623, 0.5686], ["C", "2i", 0.1023, 0.4319, 0.5771], ["C", "2i", 0.1369, 0.3008, 0.8188], ["C", "2i", 0.1704, 0.6322, 0.6366], ["C", "2i", 0.1907, 0.3546, 0.6585], ["C", "2i", 0.3109, 0.756, 0.7752], ["C", "2i", 0.3681, 0.8158, 0.8531], ["C", "2i", 0.3703, 0.2176, 0.8142], ["C", "2i", 0.4013, 0.5896, 0.682], ["C", "2i", 0.4162, 0.2664, 0.6535], ["C", "2i", 0.4697, 0.6499, 0.7508], ["C", "2i", 0.4746, 0.1514, 0.8982], ["C", "2i", 0.491, 0.7995, 0.2691], ["O", "2i", 0.2145, 0.9015, 0.8815], ["O", "2i", 0.2844, 0.8938, 0.103], ["O", "2i", 0.3066, 0.1472, 0.9684], ["O", "2i", 0.4095, 0.2306, 0.1104]], "relaxed_in": "r²SCAN+rVV10", "starting_structure": "a measured one from the Crystallography Open Database"}, "ground_state": {"method": "r²SCAN+rVV10", "program": "dft", "energy_above_hull_meV_per_atom": 184, "magnetic_order": "none"}, "notes_on_the_results": {"notes": ["Every transition is moved up by 0.63 eV, which makes the least direct gap 3.46 eV, as in HSE06. The band gap in HSE06 is 3.35 eV, and without phonons nothing is absorbed between the two.", "The transition across r²SCAN+rVV10's least direct gap, at the zone-boundary point k = (0.5, 0.5, 0), is allowed: its Kane energy 2|p|²/m is 1.27 eV, as a mean over polarisations.", "Some polarisation reaches 1 per μm at 3.46 eV, but from 3.70 to 3.88 eV none does, and only at 4.00 eV do they all. The first polarisation lies at 36° from b and the last at 38° from a, 68° apart. In between, the strongest absorption falls back to 0.00 per μm, at 3.73 eV.", "Up to 10 eV, the mean ε₂, smoothed, has 6 peaks, of which the lowest in energy and the most prominent are 3.0 at 3.5 eV, 3.7 at 4.1 eV, 3.1 at 5.8 eV and 1.0 at 7.8 eV.", "A weaker band lies below the main absorption, and the onset at 1 per μm may be either's."]}, "run_times": {"this_property": ["HSE06 single point with band energies (63 atoms, 8 k-points, bands at 4 k-points): 41 s on 32 vCPUs (AMD EPYC).", "r²SCAN+rVV10 single point with independent-particle optics, 2 runs (63 atoms, 24 k-points): 80 s (1 k-point for the optics, 100 empty bands) and 12 min (183 empty bands) on 16 vCPUs (AMD EPYC).", "Together these used 4.0 vCPU-hours."]}}